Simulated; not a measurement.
{"formula": "LiBaRh2As2", "space_group": "P-3m1", "property": "relaxed structure and formation energy", "method": {"name": "r²SCAN", "program": "dft", "known_error": "On compounds other than oxides and halides in our tests, it missed measured formation enthalpies by 0.06 eV per atom and volumes by 1.6% on average. Its competing phases and elements may have used any of our builds. Put on one zero, their energies agreed within 0.13 meV per atom in nine of ten, but about one magnetic run in fifty ended in another state."}, "notes": ["A learned potential took the relaxation's first steps, and DFT finished it. No distortion of lower symmetry was looked for, except any that an order of spins or orbitals brings, so the crystal may be unstable against one.", "The hull is built from a list of measured and predicted phases of these elements, in the same method. Most of those were relaxed by a learned potential and then loosely by DFT, which in a few left the potential's cell as it was.", "In our tests the cohesive energies of 22 transition metals missed by 0.4 eV per atom on average, and a compound carries its elements' errors in proportion.", "The states at the Fermi level are averaged over about 0.1 eV.", "The formation energy is relative to bcc Li, bcc Ba, fcc Rh and black As (not its usual form).", "Our list of phases has no other structure of this formula, so none was compared."], "values": {"formation_energy_eV_per_atom": -0.88, "energy_above_hull_meV_per_atom": 1, "cohesive_energy_eV_per_atom": 4.25, "band_gap_eV": 0.0, "states_at_fermi_level_per_eV_per_atom": 0.44, "unenhanced_sommerfeld_coefficient_mJ_per_K2_per_mol_of_atoms": 1.03, "density_g_per_cm3": 7.09, "volume_Å3_per_atom": 19.5, "magnetic_order": "none", "dimensions_of_bonding": 3, "is_polar": false, "nearest_neighbours_Å": {"Rh–As": 2.42, "Li–Rh": 2.61, "Ba–As": 3.33}, "neighbours": {"Li": "6 Rh at 2.61 Å and 6 As at 2.87 Å", "Ba": "6 As at 3.33 Å [BaAs₆ octahedron, angles 79 to 101°]", "Rh": "4 As (1 at 2.42 and 3 at 2.52 Å), 3 Li at 2.61 Å and 3 Rh at 3.05 Å [RhAs₄ tetrahedron, angles 104 to 115°]", "As": "4 Rh (1 at 2.42 and 3 at 2.52 Å), 3 Li at 2.87 Å and 3 Ba at 3.33 Å"}, "shortest_distances_of_other_pairs_Å": {"Ba–Rh": 3.76, "Li–Ba": 3.76}, "lowest_mixture_of_other_formulas": [{"formula": "BaRh2As2", "space_group": "I4/mmm", "share_of_atoms": 0.417, "formation_energy_eV_per_atom": -0.937, "structure_is_from": "the Materials Project"}, {"formula": "LiRh2As", "space_group": "Fm-3m", "share_of_atoms": 0.222, "formation_energy_eV_per_atom": -0.572, "structure_is_from": "the Materials Project"}, {"formula": "Li4BaAs2", "space_group": "R-3m", "share_of_atoms": 0.194, "formation_energy_eV_per_atom": -0.99, "structure_is_from": "OQMD"}, {"formula": "BaRhAs", "space_group": "P2_13", "share_of_atoms": 0.167, "formation_energy_eV_per_atom": -1.026, "structure_is_from": "OQMD"}], "energy_above_that_mixture_meV_per_atom": 1}, "structure": {"cell": {"a": 4.236, "c": 7.529}, "sites": [["Li", "1a", 0, 0, 0], ["Ba", "1b", 0, 0, 0.5], ["Rh", "2d", "1/3", "2/3", 0.1212], ["As", "2d", "1/3", "2/3", 0.7994]], "relaxed_in": "r²SCAN", "before_relaxation": {"source": "a calculated one from the Alexandria database", "space_group": "P-3m1", "cell": {"a": 4.277, "c": 7.537}, "sites": [["Li", "1a", 0, 0, 0], ["Ba", "1b", 0, 0, 0.5], ["Rh", "2d", "1/3", "2/3", 0.123], ["As", "2d", "1/3", "2/3", 0.7978]]}}, "notes_on_the_results": {"notes": ["Through its 6 As, Li shares faces with 2 Ba and 6 Rh, edges with 6 Li, and corners with 12 Ba and 6 Rh. Through its 6 As, Ba shares faces with 2 Li, edges with 6 Ba and 6 Rh, and corners with 12 Li and 12 Rh. Through its 4 As, Rh shares faces with 3 Li, edges with 3 Ba and 3 Rh, and corners with 3 Li, 6 Ba and 6 Rh (Rh–As–Rh 115°).", "No lower state came from starting with parallel or opposed spins."]}, "run_times": {"relaxation_and_ground_state": ["The learned potential PET-MAD, first guess at the structure, which DFT may not use (6 atoms): 15 s on 4 vCPUs (Intel Xeon).", "r²SCAN single point, 12 runs: from 6 s (6 atoms, 375 k-points, light settings) to 19 s (12 atoms, 225 k-points, spin-polarised, light settings) on 4 vCPUs (Intel Xeon), summing to 2.4 min.", "r²SCAN single point, 2 runs (12 atoms, spin-polarised, light settings): 12 s (288 k-points) and 22 s (250 k-points) on 16 vCPUs (Intel Xeon).", "r²SCAN relaxation (6 atoms, 375 k-points, 5 steps): 15 s on 4 vCPUs (Intel Xeon).", "r²SCAN relaxation (6 atoms, 972 k-points, 4 steps): 10 s on 16 vCPUs (Intel Xeon).", "r²SCAN single point with band energies (6 atoms, 450 k-points, bands at 238 k-points): 21 s on 4 vCPUs (Intel Xeon).", "Together these used 25 vCPU-minutes."]}}